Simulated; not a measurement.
{"formula": "AgOCN", "space_group": "P2_1/m", "property": "spin–orbit splittings at the band edges", "method": {"name": "r²SCAN with spin–orbit coupling", "program": "dft", "known_error": "In our tests on 11 semiconductors with no atom heavier than tellurium, r²SCAN's split-off energies were typically 5% under the measured ones (in Carrier and Wei, arXiv:cond-mat/0403409), while its gaps are usually too narrow, and its spin splittings have had only one test against measurement (Sakano et al., arXiv:1205.3005)."}, "notes": ["The bands, and so the gap, were made self-consistent with spin–orbit coupling, with no atom moved.", "The crystal has an inversion, which with time reversal keeps every level twofold, so no band's spins are split.", "Coordinates of k are in the reciprocal axes of the conventional cell.", "The remaining notes are on the crystal's structure and ground state.", "r²SCAN+rVV10 puts Cu's and Ag's filled d levels too high, so such a compound's gap is typically 0.6 to 1.1 eV too narrow, and can close."], "caution": "The crystal's structure or ground state is in some doubt; see the notes after the results.", "structure": {"cell": {"a": 3.275, "b": 6.113, "c": 5.605, "beta": 86.42}, "sites": [["Ag", "2a", 0, 0, 0], ["C", "2e", 0.3187, 0.25, 0.4239], ["O", "2e", 0.4404, 0.25, 0.6192], ["N", "2e", 0.2046, 0.25, 0.2248]], "relaxed_in": "r²SCAN+rVV10", "starting_structure": "a measured one from the Crystallography Open Database"}, "values": {"r²SCAN_gap_without_the_coupling_eV": 3.36, "r²SCAN_gap_with_the_coupling_eV": 3.34, "valence_top_at": "near k = (0.39, 0, −0.23)", "conduction_bottom_at": "Γ", "valence_spin_splitting_meV": 0, "valence_spin_splitting_coefficient_α_eV_Å": 0, "conduction_spin_splitting_meV": 0, "conduction_spin_splitting_coefficient_α_eV_Å": 0}, "ground_state": {"method": "r²SCAN+rVV10", "program": "dft", "energy_above_hull_meV_per_atom": 241, "magnetic_order": "none"}, "notes_on_the_results": {"notes": ["Without the coupling, neither edge is a threefold level that lies clear of the other bands, so no split-off energy is given.", "The remaining notes are on the crystal's structure and ground state.", "Its volume ends 6% smaller than in the measured structure from which it began. The calculation leaves out thermal and zero-point expansion.", "Learned potentials relaxed some other structures of this formula and put them higher, and DFT didn't calculate them, so one may still be lower."]}, "run_times": {"this_property": ["r²SCAN single point, 2 runs (8 atoms): 6 s (84 k-points) and 11 s (330 k-points) on 4 vCPUs (Intel Xeon).", "r²SCAN single point with band energies, 2 runs (8 atoms, 84 k-points): 3 s (bands at 21 k-points) and 12 s (bands at 175 k-points) on 4 vCPUs.", "r²SCAN+SOC single point with band energies (8 atoms, 84 k-points, with a search for the band edges): 75 s on 16 vCPUs (Intel Xeon).", "Together these used 22 vCPU-minutes."]}}